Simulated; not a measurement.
{"formula": "Sr3Al2N4", "space_group": "C2/c", "property": "band gap", "method": {"name": "HSE06, without phonons or spin–orbit coupling, but for the values that name the coupling", "program": "dft", "known_error": "In our tests on 150 semiconductors to which it gave 1 to 4 eV, HSE06 missed the measured gap by 0.3 eV on average, and was up to about 1 eV too narrow in ionic ones."}, "notes": ["HSE06's band edges were sought on its k-mesh, at points where the ground state's bands lie at or near their edges, and where its own levels pointed to a narrower gap. So a place that symmetry doesn't fix is usually taken from those bands, and is only rough.", "Coordinates of k are in the reciprocal axes of the conventional cell."], "values": {"band_gap_eV": 3.18, "gap_type": "indirect", "valence_top_at": "near k = (0.38, 0, −0.04)", "conduction_bottom_at": "near k = (0, 0.17, 0)", "least_direct_gap_eV": 3.21, "least_direct_gap_at": "near k = (0, 0.11, 0)", "band_gap_with_spin_orbit_eV": 3.18}, "structure": {"cell": {"a": 11.154, "b": 8.613, "c": 5.718, "beta": 93.56}, "sites": [["Sr", "4e", 0, 0.1022, 0.25], ["Sr", "8f", 0.1207, 0.3614, 0.5597], ["Al", "8f", 0.2082, 0.1183, 0.9239], ["N", "8f", 0.1281, 0.3102, 0.0178], ["N", "8f", 0.1726, 0.0631, 0.6033]], "relaxed_in": "r²SCAN", "starting_structure": "a calculated one from the Alexandria database"}, "ground_state": {"method": "r²SCAN", "program": "dft", "energy_above_hull_meV_per_atom": 49, "band_gap_eV": 2.48, "magnetic_order": "none"}, "notes_on_the_results": {"notes": ["At their nearest, the two edges' k-points lie 0.25 Å⁻¹ apart.", "Spin–orbit coupling doesn't change the gap in r²SCAN on this structure, and so is taken not to change HSE06's.", "The remaining notes are on the crystal's structure and ground state.", "The crystal lies 49 meV per atom above another structure of this formula, one from the Materials Project in space group Pnna."]}, "run_times": {"this_property": ["HSE06 single point with band energies (18 atoms, 36 k-points, bands at 8 k-points): 24 s on 16 vCPUs (AMD EPYC).", "r²SCAN+SOC single point with band energies (18 atoms, 32 k-points, with a search for the band edges over many further k-points): 16 s on 16 vCPUs (AMD EPYC).", "Together these used 11 vCPU-minutes.", "Of these, the runs added for a study of the band edges with spin–orbit coupling (methods run: r²SCAN+SOC) used 4.3 vCPU-minutes.", "A calculation may also rest on runs that weren't added for it."]}}